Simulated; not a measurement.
{"formula": "Ba3Si2B6O16", "space_group": "P-1", "property": "core-level binding energy in X-ray photoemission", "of": {"line": "Si 2p3/2"}, "method": {"name": "HSE06 without the valence electrons' spin–orbit coupling, with a core electron taken out of one atom in a supercell of 54 atoms, and the valence electrons relaxed (ΔSCF)", "program": "dft", "known_error": "In our tests without moments, this calculation in HSE06 missed 25 measured lines of B to Ti by 0.45 eV on average, mostly on the low side."}, "notes": ["The hole leaves the supercell charged. The DFT code adds 0.84 eV for its periodic images, with the electrons' permittivity of 2.8 to 2.9 that it gives in r²SCAN.", "Counted from the valence band's top, an energy tells as much of that top as of the atom's charge, and a spectrum that is counted from the Fermi level would lie higher.", "The energies are the calculation's own, with no measured line to set their scale. In the supercell, the DFT code's search for a lower state of the electrons was off. Satellites, vibrations and surfaces are left out.", "The remaining notes are on the crystal's structure and ground state.", "The gap in r²SCAN is typically 20 to 30% too narrow, by our tests."], "values": {"binding_energy_from_the_valence_band_top_eV": 99.23, "counted_from": "the valence band's top"}, "structure": {"cell": {"a": 5.032, "b": 7.572, "c": 8.547, "alpha": 77.17, "beta": 77.73, "gamma": 87.36}, "sites": [["Ba", "1a", 0, 0, 0], ["Ba", "2i", 0.1211, 0.5798, 0.7341], ["Si", "2i", 0.2589, 0.1738, 0.5595], ["B", "2i", 0.3167, 0.7597, 0.296], ["B", "2i", 0.469, 0.3047, 0.9755], ["B", "2i", 0.4787, 0.0916, 0.253], ["O", "2i", 0.0287, 0.7267, 0.3888], ["O", "2i", 0.2003, 0.3242, 0.9943], ["O", "2i", 0.2786, 0.972, 0.6724], ["O", "2i", 0.2847, 0.1783, 0.3665], ["O", "2i", 0.3551, 0.6391, 0.1784], ["O", "2i", 0.3655, 0.9451, 0.2048], ["O", "2i", 0.4041, 0.7715, 0.8954], ["O", "2i", 0.4987, 0.7057, 0.4147]], "relaxed_in": "r²SCAN", "starting_structure": "a measured one from the Crystallography Open Database"}, "ground_state": {"method": "r²SCAN", "program": "dft", "energy_above_hull_meV_per_atom": 0, "magnetic_order": "none"}, "notes_on_the_results": {"notes": ["The same calculation in plain r²SCAN gives 101.80 eV. Part of that difference is the core's own, and alike in all of the element's crystals."]}, "run_times": {"this_property": ["HSE06 single point (27 atoms, 16 k-points): 21 s on 16 vCPUs (AMD EPYC).", "r²SCAN DFPT permittivity and Born charges with their ground state (27 atoms, 36 k-points, further k-points of its own for the field's response): 19 s on 16 vCPUs (AMD EPYC).", "pydefect, image-charge correction: 1 s on 4 vCPUs (Intel Xeon).", "HSE06 ΔSCF core-level binding energy from a ground state and a spin-polarised core-hole run (54 atoms, 8 k-points): 16 min on 16 vCPUs (AMD EPYC).", "r²SCAN single point (27 atoms, 16 k-points): 14 s on 4 vCPUs (AMD EPYC).", "r²SCAN ΔSCF core-level binding energy from a ground state and a spin-polarised core-hole run (54 atoms, 8 k-points): 48 s on 16 vCPUs (AMD EPYC).", "Together these used 4.8 vCPU-hours."]}}